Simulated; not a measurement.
{"material": "amorphous SiO₂/largely crystalline HfO₂ with an oxide layer of 50% Sc and 50% V", "family": "dipole layers between amorphous silica and largely crystalline hafnia", "design": {"dopant": "Sc", "codopant": "V", "share": 50}, "added_cations_1e14_per_cm2": {"Sc": 3.63, "V": 3.63}, "method": "Learned potentials made this structure. NEP89 quenched the two films, and PET-MAD relaxed them, and then, with every mass set to 25 u, melted the middle of the stack at 5000 K, held it at 3200 K for 4.5 ps, cooled it to 1400 K in 9 ps and then to 100 K, and relaxed it. r²SCAN at 500 eV (PAW, Γ point, dipole correction) then relaxed it for up to 12 steps, towards 0.12 eV/Å. Atoms tagged 0 stayed where the potentials put them, and those tagged 2 moved as one body. The undoped stacks' and crystalline oxides' values were calculated beforehand in the DFT code, with the same PAW files. A threshold shift is the vacuum step of a blank, which is the same stack with a layer of HfO₂, less this stack's.", "check_against_measurements": "This method missed its check: for six elements, differences between mean shifts were 0.32 V off, where 0.25 was allowed and predicting no change gives 0.44. That supports a large change's direction, and not its size. The other quantities are unchecked. Measured with Sc alone, in other stacks: −0.05 V for a whole film of its oxide, with fixed charge taken out (Adachi et al., ECS Transactions 11(4), 157, 2007). No measured shift was compared for V.", "limits": "There is no silicon channel, gate metal or fixed charge, and the layer was put at the interface by hand. The potentials have no explicit long-range electrostatics. PET-MAD's energies favour large dipoles more than r²SCAN's do, so it probably exaggerates differences between layers. The slab's free faces can set its gap. The melt's height is fixed by an assumed volume for each oxide, which the added thickness mostly repeats.", "note": "This is one small glass. Its step scatters from glass to glass by 0.6 to 1.2 V, depending on the layer, so only the mean of many is a prediction. A state's shares are as the DFT code divides it among the atoms, and another division would give other shares.", "zero_of_the_shifts": "The blank only adds HfO₂ to HfO₂, which should shift nothing, yet its vacuum step lies 0.26 ± 0.05 V from that of the stack with no layer, for an unknown cause. So the zero of these shifts is unsure by about that much, and those from the blank were mostly more negative than the measured ones. This layer's mean shift is negative from the blank and positive from the stack with no layer, so the calculation doesn't show which way it moves a threshold.", "threshold_shift_of_all_cells_V": {"mean": -0.174, "standard_error": 0.071, "cells": 126, "mean_from_the_stack_with_no_layer": 0.092}, "r2SCAN": {"vacuum_step_hafnia_less_silica_eV": -1.829, "slab_gap_eV": 1.652, "highest_filled_state_shares": {"O": 0.96, "Si": 0.02, "Hf": 0.01, "V": 0.0, "Sc": 0.01}, "lowest_empty_state_shares": {"O": 0.26, "Si": 0.0, "Hf": 0.04, "V": 0.7, "Sc": 0.0}, "threshold_shift_V": -0.025, "largest_force_left_eV_per_angstrom": 0.058, "dopants": {"Sc": {"effective_coordination_number": 5.21, "oxygen_bond_angstrom": 2.083, "share_of_its_oxygens_on_Si": 0.2, "share_of_its_oxygens_on_Hf": 0.7}, "V": {"effective_coordination_number": 4.11, "oxygen_bond_angstrom": 1.736, "share_of_its_oxygens_on_Si": 0.12, "share_of_its_oxygens_on_Hf": 0.65}}, "Si_O_Si_bridges": 45, "oxygens_on_one_Si": 6, "O_O_bonds": 0}, "structure_from_the_learned_potentials": {"cell_angstrom": [10.5, 10.5, 29.0], "elements": "O O O O O O O O O O Si O O Si O Si O Si Si Si O O Si O Si Si O O O O O O O O O Si Si Si Si O O O O Si Si Si Si O O O O O O Si O Si Si Si O Si Si O O O Si O O O O O O O Hf O O Hf O O O Hf Hf O Hf O Hf Hf Hf Hf O Hf O O Hf O O O Hf Hf Hf O O O O O O O O O O O O Hf Hf O Hf Hf O O O Hf O O Hf O O O O O Hf O O O O O O Hf O O Hf O O O O Hf O O O V Sc O Sc O Sc Sc O V V O O V O O O O O O O O", "tags": "000000101001100110010111001110000001011111110011010100101011101010111111111211222211112211212122112222211112221211221211111121212122122122112222111111111111111111111111", "positions_angstrom": [[5.554, 1.892, 6.091], [6.562, 4.452, 5.583], [10.26, 9.547, 7.528], [0.335, 1.472, 8.647], [4.855, 10.169, 7.456], [3.696, 0.195, 5.115], [8.103, 6.41, 11.926], [0.95, 10.071, 5.202], [1.768, 9.045, 12.49], [6.982, 8.707, 7.556], [5.445, 3.518, 6.385], [6.128, 6.092, 15.407], [4.449, 0.707, 11.476], [2.313, 3.588, 6.019], [0.058, 5.784, 7.794], [3.653, 6.951, 9.48], [2.869, 5.612, 12.141], [0.138, 5.9, 6.18], [1.889, 1.726, 8.251], [4.06, 6.737, 12.297], [4.656, 7.613, 8.361], [2.068, 7.022, 9.055], [9.787, 4.221, 14.026], [7.985, 3.691, 9.418], [2.177, 0.62, 5.575], [10.296, 10.442, 8.857], [6.945, 3.952, 11.778], [1.806, 1.014, 11.707], [8.727, 1.985, 11.325], [8.821, 9.131, 5.498], [3.919, 3.954, 5.927], [5.776, 3.847, 7.975], [0.394, 7.495, 5.83], [2.238, 0.575, 7.183], [6.264, 9.827, 5.315], [5.897, 0.369, 10.807], [7.304, 8.705, 5.943], [3.143, 1.587, 11.028], [0.79, 5.989, 9.264], [10.02, 4.75, 12.51], [8.866, 10.474, 9.638], [6.469, 5.741, 9.954], [3.947, 7.649, 10.946], [2.836, 4.619, 10.809], [7.601, 5.665, 6.025], [6.919, 4.729, 8.779], [8.686, 0.357, 11.235], [7.184, 10.41, 11.728], [7.612, 5.646, 7.648], [3.877, 5.344, 9.761], [9.173, 5.46, 5.579], [9.927, 10.285, 12.086], [2.057, 3.175, 7.566], [10.387, 9.056, 5.986], [0.84, 9.781, 9.96], [5.102, 0.3, 5.971], [6.794, 5.559, 11.541], [5.566, 8.991, 8.321], [1.423, 4.644, 9.995], [0.992, 10.092, 11.58], [7.518, 2.848, 10.722], [7.103, 7.134, 5.488], [5.548, 6.115, 12.404], [1.957, 2.213, 5.153], [9.732, 6.26, 11.949], [1.336, 4.87, 5.669], [5.742, 9.632, 9.779], [10.415, 7.205, 13.038], [3.302, 3.178, 11.344], [10.232, 6.495, 10.397], [2.966, 1.536, 9.42], [6.362, 1.816, 10.208], [1.769, 4.064, 16.189], [8.245, 9.522, 16.789], [1.34, 9.563, 20.249], [1.279, 7.206, 22.353], [5.153, 7.106, 20.223], [3.856, 9.233, 19.341], [8.278, 5.84, 23.828], [10.029, 4.541, 23.457], [4.781, 1.957, 22.356], [4.781, 5.837, 23.825], [10.113, 2.902, 19.119], [8.249, 6.928, 20.157], [2.748, 0.459, 19.711], [6.593, 5.503, 19.715], [6.527, 9.789, 23.455], [6.532, 4.544, 23.456], [6.182, 1.505, 17.975], [7.974, 8.316, 18.354], [6.527, 8.317, 22.063], [0.908, 4.37, 19.908], [1.278, 1.955, 22.357], [3.091, 2.568, 15.839], [1.278, 8.646, 23.878], [8.277, 0.588, 23.832], [7.506, 5.205, 16.551], [10.034, 10.379, 19.905], [10.027, 9.791, 23.456], [3.03, 3.066, 22.071], [10.029, 3.067, 22.069], [8.276, 8.646, 23.875], [4.782, 3.397, 23.882], [1.618, 5.938, 15.408], [0.326, 3.533, 17.429], [10.098, 8.745, 18.478], [8.359, 1.719, 20.187], [4.775, 0.588, 23.828], [10.029, 8.316, 22.066], [3.029, 8.318, 22.066], [3.327, 6.896, 18.515], [8.278, 7.205, 22.35], [4.758, 3.015, 18.508], [0.444, 8.454, 15.638], [4.778, 7.205, 22.351], [3.03, 4.541, 23.458], [1.333, 6.912, 20.306], [1.28, 5.836, 23.826], [8.58, 3.106, 13.872], [6.679, 0.604, 19.69], [4.231, 0.082, 16.02], [3.118, 4.223, 17.992], [10.05, 5.963, 19.599], [1.493, 0.476, 15.525], [8.28, 3.398, 23.882], [8.711, 4.416, 19.466], [10.026, 5.788, 21.87], [8.759, 6.466, 17.521], [8.279, 1.954, 22.357], [4.798, 1.615, 20.192], [1.278, 3.395, 23.885], [3.021, 0.539, 21.871], [0.805, 6.355, 18.014], [3.029, 5.79, 21.871], [10.024, 0.539, 21.872], [2.723, 5.294, 19.68], [4.778, 8.645, 23.879], [6.526, 0.539, 21.871], [10.409, 10.162, 16.642], [6.392, 6.888, 18.184], [1.276, 0.586, 23.83], [6.53, 5.789, 21.868], [6.532, 3.068, 22.068], [3.027, 9.792, 23.456], [6.293, 4.346, 18.012], [9.473, 1.03, 15.49], [3.263, 1.614, 18.158], [8.221, 2.109, 15.241], [10.438, 6.628, 16.22], [6.161, 8.788, 14.913], [6.265, 10.378, 16.424], [4.718, 4.46, 20.007], [1.656, 8.222, 18.693], [1.511, 7.788, 13.945], [4.498, 7.906, 16.645], [4.759, 7.908, 18.716], [5.152, 7.527, 15.161], [1.856, 10.126, 17.793], [9.967, 0.983, 18.243], [2.854, 0.926, 16.423], [0.591, 3.555, 14.656], [8.072, 3.266, 16.496], [3.823, 7.427, 13.78], [6.783, 1.257, 15.089], [6.142, 9.385, 18.417], [1.08, 1.682, 20.187], [8.139, 9.636, 19.933], [9.135, 5.34, 15.107]]}, "structure_after_r2SCAN": {"cell_angstrom": [10.5, 10.5, 29.0], "elements": "O O O O O O O O O O Si O O Si O Si O Si Si Si O O Si O Si Si O O O O O O O O O Si Si Si Si O O O O Si Si Si Si O O O O O O Si O Si Si Si O Si Si O O O Si O O O O O O O Hf O O Hf O O O Hf Hf O Hf O Hf Hf Hf Hf O Hf O O Hf O O O Hf Hf Hf O O O O O O O O O O O O Hf Hf O Hf Hf O O O Hf O O Hf O O O O O Hf O O O O O O Hf O O Hf O O O O Hf O O O V Sc O Sc O Sc Sc O V V O O V O O O O O O O O", "tags": "000000101001100110010111001110000001011111110011010100101011101010111111111211222211112211212122112222211112221211221211111121212122122122112222111111111111111111111111", "positions_angstrom": [[5.554, 1.892, 6.091], [6.562, 4.452, 5.583], [10.26, 9.547, 7.528], [0.335, 1.472, 8.647], [4.855, 10.169, 7.456], [3.696, 0.195, 5.115], [8.015, 6.411, 11.89], [0.95, 10.071, 5.202], [1.672, 8.923, 12.433], [6.982, 8.707, 7.556], [5.445, 3.518, 6.385], [5.999, 5.866, 15.199], [4.455, 0.71, 11.478], [2.313, 3.588, 6.019], [0.058, 5.784, 7.794], [3.625, 6.932, 9.43], [2.784, 5.587, 12.059], [0.138, 5.9, 6.18], [1.889, 1.726, 8.251], [3.978, 6.693, 12.201], [4.656, 7.613, 8.361], [2.04, 7.009, 9.032], [9.586, 3.98, 13.774], [7.993, 3.71, 9.419], [2.177, 0.62, 5.575], [10.296, 10.442, 8.857], [6.872, 3.937, 11.73], [1.82, 0.943, 11.742], [8.728, 1.979, 11.264], [8.821, 9.131, 5.498], [3.919, 3.954, 5.927], [5.776, 3.847, 7.975], [0.394, 7.495, 5.83], [2.238, 0.575, 7.183], [6.264, 9.827, 5.315], [5.894, 0.367, 10.798], [7.304, 8.705, 5.943], [3.128, 1.554, 11.036], [0.763, 5.98, 9.251], [9.801, 4.596, 12.293], [8.857, 10.46, 9.617], [6.411, 5.741, 9.926], [3.905, 7.639, 10.892], [2.787, 4.577, 10.744], [7.601, 5.665, 6.025], [6.919, 4.729, 8.779], [8.676, 0.353, 11.203], [7.181, 10.422, 11.724], [7.612, 5.646, 7.648], [3.839, 5.32, 9.722], [9.173, 5.46, 5.579], [9.907, 10.277, 12.065], [2.057, 3.175, 7.566], [10.387, 9.056, 5.986], [0.834, 9.768, 9.95], [5.102, 0.3, 5.971], [6.72, 5.542, 11.504], [5.566, 8.991, 8.321], [1.374, 4.612, 9.948], [0.966, 10.053, 11.567], [7.504, 2.84, 10.693], [7.103, 7.134, 5.488], [5.462, 6.077, 12.372], [1.957, 2.213, 5.153], [9.632, 6.169, 11.881], [1.336, 4.87, 5.669], [5.737, 9.62, 9.786], [10.326, 6.988, 13.059], [3.251, 3.156, 11.33], [10.197, 6.488, 10.375], [2.948, 1.507, 9.431], [6.361, 1.8, 10.172], [1.606, 3.823, 15.866], [8.004, 9.325, 16.533], [1.112, 9.379, 19.948], [1.034, 7.017, 22.043], [4.867, 6.896, 19.925], [3.61, 9.04, 19.026], [8.033, 5.652, 23.519], [9.784, 4.352, 23.148], [4.536, 1.768, 22.046], [4.536, 5.649, 23.516], [9.879, 2.714, 18.768], [8.01, 6.729, 19.873], [2.502, 0.278, 19.398], [6.335, 5.303, 19.43], [6.282, 9.601, 23.145], [6.286, 4.356, 23.146], [5.93, 1.288, 17.674], [7.752, 8.122, 18.098], [6.282, 8.128, 21.754], [0.669, 4.178, 19.593], [1.033, 1.766, 22.048], [2.944, 2.336, 15.511], [1.032, 8.457, 23.568], [8.031, 0.399, 23.523], [7.372, 4.94, 16.324], [9.803, 10.19, 19.611], [9.782, 9.603, 23.146], [2.784, 2.878, 21.762], [9.784, 2.878, 21.76], [8.03, 8.458, 23.566], [4.537, 3.208, 23.573], [1.486, 5.71, 15.18], [0.146, 3.344, 17.104], [9.861, 8.554, 18.224], [8.118, 1.542, 19.875], [4.53, 0.399, 23.518], [9.784, 8.128, 21.756], [2.784, 8.129, 21.756], [3.096, 6.722, 18.144], [8.033, 7.016, 22.041], [4.523, 2.824, 18.201], [0.345, 8.232, 15.536], [4.533, 7.017, 22.042], [2.785, 4.352, 23.148], [1.109, 6.733, 19.997], [1.034, 5.648, 23.517], [8.344, 2.899, 13.666], [6.447, 0.418, 19.393], [3.977, -0.186, 15.702], [2.887, 4.031, 17.673], [9.815, 5.774, 19.298], [1.24, 0.305, 15.244], [8.034, 3.209, 23.573], [8.477, 4.228, 19.102], [9.781, 5.6, 21.561], [8.568, 6.27, 17.248], [8.034, 1.766, 22.048], [4.559, 1.434, 19.884], [1.033, 3.206, 23.576], [2.776, 0.35, 21.562], [0.602, 6.146, 17.742], [2.784, 5.601, 21.562], [9.779, 0.35, 21.563], [2.468, 5.124, 19.339], [4.533, 8.457, 23.569], [6.281, 0.351, 21.562], [10.173, 9.969, 16.364], [6.174, 6.693, 17.938], [1.03, 0.398, 23.52], [6.285, 5.6, 21.558], [6.286, 2.879, 21.759], [2.782, 9.604, 23.146], [6.075, 4.131, 17.732], [9.213, 0.748, 15.137], [3.037, 1.419, 17.831], [7.982, 1.865, 14.997], [10.256, 6.386, 15.93], [6.103, 8.569, 14.607], [6.013, 10.138, 16.162], [4.461, 4.265, 19.694], [1.413, 8.041, 18.373], [1.454, 7.634, 13.86], [4.451, 7.794, 16.414], [4.525, 7.72, 18.408], [5.094, 7.334, 14.938], [1.622, 9.966, 17.513], [9.724, 0.786, 17.931], [2.639, 0.712, 16.113], [0.409, 3.308, 14.347], [7.923, 2.98, 16.299], [3.7, 7.352, 13.683], [6.514, 1.062, 14.853], [5.918, 9.193, 18.168], [0.831, 1.492, 19.862], [7.907, 9.455, 19.662], [8.95, 5.077, 14.877]]}, "run_times": ["melt and quench of 2 cells with the learned potential PET-MAD, 64 runs (168 atoms): 1,994 to 5,073 s each on 4 vCPUs (AMD EPYC, Intel Xeon).", "r²SCAN relaxation, 128 runs (168 atoms): 128 to 999 s each on 16 vCPUs (AMD EPYC, Intel Xeon).", "HSE06 single point, 4 runs (168 atoms): 721 to 1,553 s each on 16 vCPUs (AMD EPYC, Intel Xeon)."]}